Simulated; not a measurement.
{"formula": "CoGa2S4", "space_group": "I-4", "property": "vacancy", "of": {"defect": "S vacancy", "charge": 0}, "method": {"name": "r²SCAN supercell, relaxed in a fixed cell", "program": "dft", "known_error": "In 25 pure metals the vacancy's energy was 0.3 eV from the measured one on average and up to 1.1 eV off, and five vacancies other than O's in compounds with a gap were 0.2 to 1.1 eV too low; no alloy or metallic compound was checked, and of magnetic compounds only two oxides, whose O vacancies were 0.3 and 0.9 eV too high."}, "notes": ["It is in an antiferromagnetic supercell of 70 atoms that repeats every 11.7 Å.", "In the compound the chemical potential of S is at most its element's, and wherever it is lower, the vacancy costs less by as much.", "Only the neutral defect was calculated, though in a crystal with a gap a charged one may cost less.", "The remaining notes are on the crystal's structure and ground state.", "r²SCAN can choose the wrong magnetic order, or give one to a crystal that really has none."], "caution": "The crystal's structure or ground state is in some doubt; see the notes after the results.", "values": {"formation_energy_with_its_atom_put_in_its_element_eV": 3.12, "the_same_with_no_atom_moved_eV": 3.77, "element_as": "orthorhombic S₈ (space group Fddd)", "change_of_net_moment_muB": 0.0}, "structure": {"cell": {"a": 5.275, "c": 10.401}, "sites": [["Co", "2a", 0, 0, 0], ["Ga", "2b", 0, 0, 0.5], ["Ga", "2c", 0, 0.5, 0.25], ["S", "8g", 0.2452, 0.2546, 0.872]], "relaxed_in": "r²SCAN", "starting_structure": "a calculated one from the Materials Project"}, "ground_state": {"method": "r²SCAN", "program": "dft", "energy_above_hull_meV_per_atom": 0, "magnetic_order": "antiferromagnetic"}, "notes_on_the_results": {"notes": ["A magnetic order or a slight distortion makes its S atoms unlike, and this is the cheapest that was calculated.", "Relaxing moves the nearest atoms: 2 Ga by 0.41 Å inwards on average; 1 Co by 0.25 Å outwards. The only distance that shortens by 0.4 Å or more, to under 3.6 Å, is Ga–Ga, from 3.70 to 2.70 Å.", "The crystal's gap in r²SCAN is 1.60 eV, and the vacancy leaves 1.0 empty states in it, about 1.2 eV above the valence band. Further empty levels lie down to about 0.3 eV under the conduction band, and its filled levels lie in the valence band or near it, so any electrons that it frees lie that low, which doesn't rule out a deep donor.", "A learned potential (PET-OMat) gave DFT its first guesses, and found no other low minimum by pushing the atoms around this vacancy. From the undistorted crystal, DFT reached the same energy. Also relaxed: another S, at the same energy (its largest move is Ga's 0.51 Å and its shortest new contact is Ga–Ga at 2.71 Å); a third S, 0.01 eV higher (its largest move is Ga's 0.51 Å and its shortest new contact is Ga–Ga at 2.72 Å); a fourth S from its first guess, 0.02 eV higher (its largest move is Ga's 0.51 Å and its shortest new contact is Ga–Ga at 2.71 Å); a fourth S from a pushed guess, 0.88 eV higher.", "The remaining notes are on the crystal's structure and ground state.", "Without a U, the gap in r²SCAN of a compound with moments on an open d shell can be several times too narrow."]}, "run_times": {"this_property": ["The learned potential PET-OMat, relaxations of a supercell with a vacancy (69 atoms, 4 defect positions): 45 s on 16 vCPUs (Intel Xeon).", "r²SCAN relaxation in a fixed cell, 10 runs (8 k-points, spin-polarised): from 85 s (69 atoms, 5 steps) to 3.3 min (69 atoms, 11 steps) on 16 vCPUs (AMD EPYC), summing to 22 min.", "r²SCAN single point, 10 runs (spin-polarised): from 11 s (14 atoms, 40 k-points) to 2.4 min (69 atoms, 18 k-points) on 16 vCPUs, summing to 12 min.", "Together these used 9.4 vCPU-hours.", "Its runs, timed or not, include those on the perfect crystal, but not any shared ones behind its element's energy."]}}